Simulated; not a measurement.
{"formula": "Na3BiMg2O6", "space_group": "C2/m", "property": "refractive index and optical absorption", "method": {"name": "r²SCAN by independent particles, moved to HSE06's gap, without excitons, local fields, phonons or spin–orbit coupling", "program": "dft", "known_error": "In our tests on 54 crystals with direct gaps over 1.2 eV, it missed the refractive index measured below the gap by 3% on average, while Abbe numbers were about a quarter too high, and absorption near the edge was often only half the measured."}, "notes": ["The onsets share the error of HSE06's gap. In our tests on 150 semiconductors to which it gave 1 to 4 eV, HSE06 missed the measured gap by 0.3 eV on average, and was up to about 1 eV too narrow in ionic ones.", "The remaining notes are on the crystal's structure and ground state.", "The gap in r²SCAN is typically 20 to 30% too narrow, by our tests."], "structure": {"cell": {"a": 5.426, "b": 9.402, "c": 5.7, "beta": 108.42}, "sites": [["Na", "2a", 0, 0, 0], ["Na", "4g", 0, 0.3278, 0], ["Bi", "2d", 0, 0.5, 0.5], ["Mg", "4h", 0, 0.1664, 0.5], ["O", "4i", 0.2395, 0, 0.7088], ["O", "8j", 0.2346, 0.3348, 0.7085]], "relaxed_in": "r²SCAN", "starting_structure": "a calculated one from the Materials Cloud three-dimensional crystals database, as copied in the data set Massive Atomic Diversity"}, "values": {"refractive_index_at_long_wavelengths": 1.84, "electronic_permittivity": 3.39, "refractive_index_at_589_nm": 1.89, "refractive_index_at_589_nm_by_polarisation": {"perpendicular to the ab plane": 1.83, "along b": 1.92, "along a": 1.93}, "birefringence_at_long_wavelengths": 0.086, "birefringence_at_589_nm": 0.099, "abbe_number": 21, "onset_of_direct_absorption_at_1_per_μm_eV": 3.77, "onset_above_band_gap_eV": 0.19, "onset_of_direct_absorption_at_10_per_μm_eV": 3.99, "direct_absorption_at_589_nm_per_μm": 0, "efficiency_of_an_ideal_solar_cell_0.5_μm_thick_by_direct_absorption_percent": 0.3}, "ground_state": {"method": "r²SCAN", "program": "dft", "energy_above_hull_meV_per_atom": 0, "magnetic_order": "none"}, "notes_on_the_results": {"notes": ["Every transition is moved up by 0.98 eV, which makes the least direct gap 3.77 eV, as in HSE06. The band gap in HSE06 is 3.57 eV, and without phonons nothing is absorbed between the two.", "The transition across r²SCAN's least direct gap, at Γ, is allowed: its Kane energy 2|p|²/m is 5.20 eV, as a mean over polarisations. That is summed over the 3 transitions within about 0.03 eV of the lowest.", "Up to 11 eV, the mean ε₂, smoothed, has 5 peaks, of which the lowest in energy and the most prominent are 2.6 at 4.7 eV, 2.4 at 5.7 eV, 4.3 at 7.8 eV and 3.7 at 9.0 eV."]}, "run_times": {"this_property": ["HSE06 single point with band energies (12 atoms, 80 k-points, bands at 5 k-points): 21 s on 16 vCPUs (AMD EPYC).", "r²SCAN single point with independent-particle optics, 2 runs (12 atoms, 5×5×5 k-mesh): 10 s (1 k-point for the optics, 19 empty bands) and 7.5 min (33 empty bands) on 4 vCPUs (AMD EPYC).", "Together these used 36 vCPU-minutes."]}}